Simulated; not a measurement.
{"formula": "As2Se3", "space_group": "P2_1/c", "property": "a dopant's or impurity's charge states, levels and formation energy", "of": {"defect": "Mo on As's site", "site": ["As", "4e", 0.108, 0.1757, 0.4892]}, "series": ["Guests on As's site in As2Se3 (P2_1/c)", "Mo on As's site in different crystals"], "results": {"r²SCAN+rVV10": {"method": {"name": "r²SCAN+rVV10 supercell at one k-point, searched from several starting structures in PBEsol, corrected for its size, and set against HSE06's band edges, with the energies of the states that are stable or nearly so from a larger supercell of 120 atoms at four k-points", "program": "VASP 6.6.1 for the supercells and the alignment of the band edges, and our DFT code for the host's permittivities, gap in HSE06 and competing phases, with our own scripts for the search, the relaxations and the size correction", "known_error": "As it's run here, against 33 measured levels of 4d and 5d metals on a site (21 in Si or Ge), this method was 0.18 eV off on average, or 14% of the gap (35% at worst), and mostly too high, where guessing mid-gap is 26% off. Any that it didn't find in the gap (5) count as at its edge. That passed our mark. The tests of the method as it's run here weren't blind: the calculation, and our rules for which values count, were refined after results on those cases had been seen, though nothing was fitted to them. Formation energies were checked only for 8 interstitial 3d metals in Si, and were 0.43 eV (16%) from measured ones on average, and mostly too low.", "formation_energies": "They are VASP's, all lowered by 0.01 eV, which is our DFT code's difference from it on single points at a charge of 0, each with its own elements. That is because VASP's PAW files here are lighter."}, "values": {"host_band_gap_in_HSE06_eV": 2.0, "stable_charges": [2, 1, 0, -1, -2], "transition_levels": [{"charges": "+2/+1", "above_valence_band_eV": 0.18, "below_conduction_band_eV": 1.81}, {"charges": "+1/0", "above_valence_band_eV": 0.62, "below_conduction_band_eV": 1.37}, {"charges": "0/-1", "above_valence_band_eV": 1.55, "below_conduction_band_eV": 0.45}, {"charges": "-1/-2", "above_valence_band_eV": 1.95, "below_conduction_band_eV": 0.04}], "formation_energy_with_fermi_level_at_valence_band_top_eV": {"+3": 1.89, "+2": 1.82, "+1": 2.01, "0": 2.63, "-1": 4.18, "-2": 6.13, "-3": 8.43}, "formation_energy_with_fermi_level_in_mid_gap_eV": 2.63, "growth_for_these_energies": {"favours_the_defect": "most", "chemical_potentials_from_elements_at_0_K_eV": {"Mo": -1.8, "As": 0.0}, "in_equilibrium_with": ["elemental As", "solid MoSe₂ from the Materials Project"]}, "unpaired_electrons": {"+2": 1, "+1": 2, "0": 3, "-1": 2, "-2": 1}, "capture_of_a_carrier": {"check_of_the_relaxation_energy": {"method": "r²SCAN+rVV10 in VASP, on its own structures, corrected for each cell's size", "in_the_first_supercell_at_one_k_point_eV": 0.33, "in_120_atoms_with_four_k_points_eV": 0.34}, "charge_before": 1, "captures": "electron", "zero_phonon_line_eV": 1.37, "relaxation_energy_eV": 0.33, "mean_phonon_energy_meV": 19, "huang_rhys_factor": 17.0, "classical_barrier_to_nonradiative_capture_eV": 0.83, "emission_peak_if_radiative_eV": 1.04, "emission_width_at_300_K_eV": 0.31}}, "bader_charges": {"method": "Bader's partition of r²SCAN+rVV10's density in our DFT code, on VASP's structures and spins, in units of e. They are usually much smaller than formal charges.", "by_the_cell's_charge": {"+2": {"guest": 1.26, "atom_that_it_replaces": 0.53, "nearest_neighbours": [{"element": "Se", "count": 5, "mean_charge": -0.39, "in_the_perfect_crystal": -0.37}]}, "+1": {"guest": 1.19, "atom_that_it_replaces": 0.53, "nearest_neighbours": [{"element": "Se", "count": 4, "mean_charge": -0.42, "in_the_perfect_crystal": -0.37}]}, "0": {"guest": 1.12, "atom_that_it_replaces": 0.53, "nearest_neighbours": [{"element": "Se", "count": 5, "mean_charge": -0.46, "in_the_perfect_crystal": -0.37}]}, "−1": {"guest": 1.15, "atom_that_it_replaces": 0.53, "nearest_neighbours": [{"element": "As", "count": 1, "mean_charge": 0.26, "in_the_perfect_crystal": 0.55}, {"element": "Se", "count": 5, "mean_charge": -0.51, "in_the_perfect_crystal": -0.37}]}, "−2": {"guest": 0.97, "atom_that_it_replaces": 0.53, "nearest_neighbours": [{"element": "As", "count": 1, "mean_charge": 0.17, "in_the_perfect_crystal": 0.53}, {"element": "Se", "count": 4, "mean_charge": -0.49, "in_the_perfect_crystal": -0.37}]}}}, "second_code": {"method": "Our DFT code repeated the stable states in r²SCAN+rVV10 as single points on VASP's structures and spins, with its own PAW files and its own energies of the elements. It then searched each for a lower electronic state, with the spin free and the atoms held. The structures, the band edges, any change in a larger supercell and any hydrogen-like estimate are taken from the first calculation, so those aren't checked.", "levels_above_valence_band": {"(+2/+1)": {"VASP_eV": 0.18, "dft_eV": 0.17, "difference_as_percent_of_the_gap": -1.0}, "(+1/0)": {"VASP_eV": 0.62, "dft_eV": 0.61, "difference_as_percent_of_the_gap": -0.7}, "(0/−1)": {"VASP_eV": 1.55, "dft_eV": 1.58, "difference_as_percent_of_the_gap": 1.4}, "(−1/−2)": {"VASP_eV": 1.95, "dft_eV": 1.97, "difference_as_percent_of_the_gap": 0.6}}, "formation_energy_from_the_elements_in_mid_gap": {"VASP_eV": 0.84, "dft_eV": 0.83, "difference_as_percent": -1.5}, "search_by_charge": {"+2": "It found no state more than 0.05 eV lower.", "+1": "It found no state more than 0.05 eV lower.", "0": "It found no state more than 0.05 eV lower.", "−1": "It found no state more than 0.05 eV lower.", "−2": "It found no state more than 0.05 eV lower."}}}, "HSE06": {"method": {"name": "HSE06 supercell at one k-point, with the atoms relaxed from where r²SCAN+rVV10 left them after a search in PBEsol, and corrected for its size, with r²SCAN+rVV10's changes of energy in a larger supercell of 120 atoms at four k-points", "program": "Our DFT code, after the semilocal runs in VASP 6.6.1, with our own scripts for the search, the relaxations and the size correction", "known_error": "As it's run here, against 33 measured levels of 4d and 5d metals on a site (21 in Si or Ge), this method was 0.12 eV off on average, or 10% of the gap (32% at worst), and mostly too high, where guessing mid-gap is 26% off. Any that it didn't find in the gap (6) count as at its edge. That passed our mark. The tests of the method as it's run here weren't blind: the calculation, and our rules for which values count, were refined after results on those cases had been seen, though nothing was fitted to them."}, "values": {"host_band_gap_eV": 2.04, "stable_charges": [2, 1, 0, -1], "transition_levels": [{"charges": "+2/+1", "above_valence_band_eV": 0.1, "below_conduction_band_eV": 1.94}, {"charges": "+1/0", "above_valence_band_eV": 0.53, "below_conduction_band_eV": 1.51}, {"charges": "0/-1", "above_valence_band_eV": 1.65, "below_conduction_band_eV": 0.39}], "capture_of_a_carrier": {"check_of_the_relaxation_energy": {"method": "r²SCAN+rVV10 in VASP, on its own structures, corrected for each cell's size", "in_the_first_supercell_at_one_k_point_eV": 0.33, "in_120_atoms_with_four_k_points_eV": 0.34}, "charge_before": 1, "captures": "electron", "zero_phonon_line_eV": 1.51, "relaxation_energy_eV": 0.39, "mean_phonon_energy_meV": 22, "huang_rhys_factor": 17.7, "classical_barrier_to_nonradiative_capture_eV": 0.8, "emission_peak_if_radiative_eV": 1.12, "emission_width_at_300_K_eV": 0.35}}}, "DD-RSH-CAM": {"method": {"name": "DD-RSH-CAM supercell at one k-point, with the atoms relaxed from where r²SCAN+rVV10 left them after a search in PBEsol, and corrected for its size, with r²SCAN+rVV10's changes of energy in a larger supercell of 120 atoms at four k-points", "program": "Our DFT code, after the semilocal runs in VASP 6.6.1, with our own scripts for the search, the relaxations and the size correction", "known_error": "As it's run here, against 31 measured levels of 4d and 5d metals on a site (21 in Si or Ge), this method was 0.17 eV off on average, or 13% of the gap (32% at worst), and mostly too high, where guessing mid-gap is 25% off. Any that it didn't find in the gap (6) count as at its edge. That passed our mark. It gave no value for 2 more. The tests of the method as it's run here weren't blind: the calculation, and our rules for which values count, were refined after results on those cases had been seen, though nothing was fitted to them."}, "values": {"host_band_gap_eV": 2.16, "stable_charges": [2, 1, 0, -1], "transition_levels": [{"charges": "+2/+1", "above_valence_band_eV": 0.04, "below_conduction_band_eV": 2.11}, {"charges": "+1/0", "above_valence_band_eV": 0.45, "below_conduction_band_eV": 1.71}, {"charges": "0/-1", "above_valence_band_eV": 1.86, "below_conduction_band_eV": 0.3}], "capture_of_a_carrier": {"check_of_the_relaxation_energy": {"method": "r²SCAN+rVV10 in VASP, on its own structures, corrected for each cell's size", "in_the_first_supercell_at_one_k_point_eV": 0.33, "in_120_atoms_with_four_k_points_eV": 0.34}, "charge_before": 1, "captures": "electron", "zero_phonon_line_eV": 1.71, "relaxation_energy_eV": 0.4, "mean_phonon_energy_meV": 22, "huang_rhys_factor": 18.3, "classical_barrier_to_nonradiative_capture_eV": 1.05, "emission_peak_if_radiative_eV": 1.31, "emission_width_at_300_K_eV": 0.35}}}}, "agreement": "The functionals r²SCAN+rVV10, HSE06 and DD-RSH-CAM agree that this defect can turn positive (a donor level) or negative (an acceptor level), but not on its charges: in r²SCAN+rVV10 it is stable at a charge of +2, +1, 0, −1 and −2; in HSE06 and DD-RSH-CAM at +2, +1, 0 and −1. A level counts here however deep it is, and needn't dope the crystal. Of the levels that can be compared, (+1/0) differs most: r²SCAN+rVV10, HSE06 and DD-RSH-CAM put it 31%, 26% and 21% of the way up their gaps, and differ by 10% of the gap. These results aren't independent: the hybrids start from r²SCAN+rVV10's structures and spins, or from each other's, and try no other charge, and r²SCAN+rVV10 takes HSE06's band edges.", "formation_energy_from_the_elements_in_mid_gap": {"about": "The guest comes from its element at 0 K, and any atom that it replaces returns to its own, so no compound limits their chemical potentials. The Fermi level is in the middle of HSE06's gap, and each method has its own lowest charge there. The elements have r²SCAN's structures and magnetic orders in each method, but for weak moments and moves worth under 0.05 eV, and any change that r²SCAN found in a larger supercell is added in each. Unless it's noted otherwise, the r²SCAN and rev-vdW-DF2 values are VASP's, shifted by our DFT code's difference from it on single points in r²SCAN. The HSE06 value comes from the same code and supercells as its levels, with no dispersion forces. The rev-vdW-DF2 value comes from single points in VASP on r²SCAN's structures and spins, at each charge within 0.5 eV of the lowest in r²SCAN. HSE06's and rev-vdW-DF2's formation energies haven't been checked against measurements. HSE06's value rests on elemental Mo, and a hybrid is poorly suited to a metal with partly filled d bands.", "r²SCAN+rVV10": {"program": "VASP, shifted towards our DFT code", "charge": 0, "energy_eV": 0.83}, "HSE06": {"program": "our DFT code", "charge": 0, "energy_eV": 0.64, "by_charge_with_fermi_level_at_valence_band_top_eV": {"+2": 0.01, "+1": 0.11, "0": 0.64, "−1": 2.28}}, "rev-vdW-DF2": {"program": "VASP, shifted towards our DFT code", "charge": 0, "energy_eV": 1.35}, "agreement": {"on_the_sign": "they agree", "spread_eV": 0.71, "spread_as_percent_of_the_mean_size": 76}}, "explaining_quantities": {"about": "These are for the first supercell, and the charges that came out stable, except those whose energy is only an estimate. Each functional relaxes from the last one's structure, and stops once it's predicted to gain under 8 meV more (16 in r²SCAN, after its first step), so distances may be a few hundredths of an Å off its own minimum, or still the last one's. One k-point can split bonds that should be equal, by as much as 6% for a soft centre in a narrow gap, and so a splitting of that size doesn't show a real distortion. A guest's move off its site may be false too. Orbitals are Kohn–Sham ones at the supercell's one k-point, which misses the band edges, and count from that functional's own valence-band top with no correction for the cell's charge, so they aren't transition levels. The nearest atoms needn't all be bonded.", "host_band_edges_on_r²SCAN+rVV10's_structure_with_the_mean_potentials_aligned": {"r²SCAN+rVV10": {"valence_band_top_eV": 0.0, "conduction_band_bottom_eV": 1.48}, "HSE06": {"valence_band_top_eV": -0.25, "conduction_band_bottom_eV": 1.75}}, "host_static_permittivity_in_r²SCAN_principal_values": [7.4, 12.0, 14.9], "r²SCAN+rVV10": {"moments_and_shares": "within VASP's atomic spheres", "nearest_atoms_of_the_replaced_atom_Å": {"Se": [2.4, 2.44, 2.46]}, "by_charge": {"+2": {"nearest_atoms_Å": {"Se": [2.29, 2.42, 2.55, 2.61, 2.62]}, "guest_off_its_site_Å": 0.8, "largest_move_of_a_host_atom_Å": 0.6, "the_cell's_moment_μB": 1, "moment_on_the_guest_μB": 0.92, "highest_filled_orbital": {"eV": -0.03, "percent_on_the_guest": 36}, "lowest_empty_orbital": {"eV": 0.77, "percent_on_the_guest": 52}}, "+1": {"nearest_atoms_Å": {"Se": [2.39, 2.47, 2.49, 2.64]}, "guest_off_its_site_Å": 0.48, "largest_move_of_a_host_atom_Å": 0.5, "the_cell's_moment_μB": 2, "moment_on_the_guest_μB": 1.68, "highest_filled_orbital": {"eV": -0.01, "percent_on_the_guest": 29}, "lowest_empty_orbital": {"eV": 0.71, "percent_on_the_guest": 56}}, "0": {"nearest_atoms_Å": {"Se": [2.47, 2.53, 2.57, 2.71, 3.01]}, "guest_off_its_site_Å": 0.5, "largest_move_of_a_host_atom_Å": 0.32, "the_cell's_moment_μB": 3, "moment_on_the_guest_μB": 2.39, "highest_filled_orbital": {"eV": 0.38, "percent_on_the_guest": 52}, "lowest_empty_orbital": {"eV": 1.46, "percent_on_the_guest": 22}}, "-1": {"nearest_atoms_Å": {"Se": [2.51, 2.55, 2.61, 2.64, 2.66], "As": [2.58]}, "guest_off_its_site_Å": 0.7, "largest_move_of_a_host_atom_Å": 1.17, "the_cell's_moment_μB": 2, "moment_on_the_guest_μB": 1.67, "highest_filled_orbital": {"eV": 0.54, "percent_on_the_guest": 44}, "lowest_empty_orbital": {"eV": 1.38, "percent_on_the_guest": 11}}, "-2": {"nearest_atoms_Å": {"As": [2.42], "Se": [2.49, 2.58, 2.59, 2.65, 2.97]}, "guest_off_its_site_Å": 0.6, "largest_move_of_a_host_atom_Å": 0.94, "the_cell's_moment_μB": 1, "moment_on_the_guest_μB": 1.08, "highest_filled_orbital": {"eV": 0.89, "percent_on_the_guest": 49}, "lowest_empty_orbital": {"eV": 1.54, "percent_on_the_guest": 10}}}}, "HSE06": {"moments_and_shares": "Hirshfeld's and Voronoi's, in our DFT code", "nearest_atoms_of_the_replaced_atom_Å": {"Se": [2.38, 2.42, 2.44]}, "by_charge": {"+2": {"nearest_atoms_Å": {"Se": [2.27, 2.41, 2.53, 2.57, 2.58]}, "guest_off_its_site_Å": 0.84, "largest_move_of_a_host_atom_Å": 0.62, "the_cell's_moment_μB": 1, "moment_on_the_guest_μB": 0.9, "highest_filled_orbital": {"eV": -0.09, "percent_on_the_guest": 8}, "lowest_empty_orbital": {"eV": 1.29, "percent_on_the_guest": 38}}, "+1": {"nearest_atoms_Å": {"Se": [2.37, 2.43, 2.46, 2.62]}, "guest_off_its_site_Å": 0.46, "largest_move_of_a_host_atom_Å": 0.49, "the_cell's_moment_μB": 2, "moment_on_the_guest_μB": 1.71, "highest_filled_orbital": {"eV": -0.07, "percent_on_the_guest": 12}, "lowest_empty_orbital": {"eV": 1.24, "percent_on_the_guest": 41}}, "0": {"nearest_atoms_Å": {"Se": [2.46, 2.53, 2.55, 2.7, 3.0]}, "guest_off_its_site_Å": 0.49, "largest_move_of_a_host_atom_Å": 0.32, "the_cell's_moment_μB": 3, "moment_on_the_guest_μB": 2.46, "highest_filled_orbital": {"eV": 0.27, "percent_on_the_guest": 31}, "lowest_empty_orbital": {"eV": 2.06, "percent_on_the_guest": 10}}, "-1": {"nearest_atoms_Å": {"Se": [2.48, 2.53, 2.56, 2.6, 2.87], "As": [2.6]}, "guest_off_its_site_Å": 0.73, "largest_move_of_a_host_atom_Å": 0.98, "the_cell's_moment_μB": 2, "moment_on_the_guest_μB": 1.69, "highest_filled_orbital": {"eV": 0.55, "percent_on_the_guest": 20}, "lowest_empty_orbital": {"eV": 2.01, "percent_on_the_guest": 11}}}}, "DD-RSH-CAM": {"moments_and_shares": "Hirshfeld's and Voronoi's, in our DFT code", "nearest_atoms_of_the_replaced_atom_Å": {"Se": [2.38, 2.42, 2.44]}, "by_charge": {"+2": {"nearest_atoms_Å": {"Se": [2.27, 2.41, 2.53, 2.57, 2.58]}, "guest_off_its_site_Å": 0.85, "largest_move_of_a_host_atom_Å": 0.61, "the_cell's_moment_μB": 1, "moment_on_the_guest_μB": 1.06, "highest_filled_orbital": {"eV": -0.12, "percent_on_the_guest": 3}, "lowest_empty_orbital": {"eV": 1.34, "percent_on_the_guest": 36}}, "+1": {"nearest_atoms_Å": {"Se": [2.38, 2.44, 2.47, 2.62]}, "guest_off_its_site_Å": 0.46, "largest_move_of_a_host_atom_Å": 0.48, "the_cell's_moment_μB": 2, "moment_on_the_guest_μB": 1.84, "highest_filled_orbital": {"eV": -0.11, "percent_on_the_guest": 6}, "lowest_empty_orbital": {"eV": 1.29, "percent_on_the_guest": 40}}, "0": {"nearest_atoms_Å": {"Se": [2.47, 2.54, 2.56, 2.7, 3.0]}, "guest_off_its_site_Å": 0.5, "largest_move_of_a_host_atom_Å": 0.31, "the_cell's_moment_μB": 3, "moment_on_the_guest_μB": 2.55, "highest_filled_orbital": {"eV": 0.13, "percent_on_the_guest": 20}, "lowest_empty_orbital": {"eV": 2.21, "percent_on_the_guest": 8}}, "-1": {"nearest_atoms_Å": {"Se": [2.48, 2.53, 2.57, 2.6, 2.87], "As": [2.61]}, "guest_off_its_site_Å": 0.73, "largest_move_of_a_host_atom_Å": 0.97, "the_cell's_moment_μB": 2, "moment_on_the_guest_μB": 1.82, "highest_filled_orbital": {"eV": 0.46, "percent_on_the_guest": 14}, "lowest_empty_orbital": {"eV": 2.14, "percent_on_the_guest": 11}}}}}, "structure": {"host": {"relaxed_in": "r²SCAN+rVV10", "relaxed_by": "our DFT code", "cell": {"a": 4.322, "b": 9.996, "c": 12.807, "beta": 109.2}, "sites": [["As", "4e", 0.108, 0.1757, 0.4892], ["As", "4e", 0.3747, 0.1973, 0.7645], ["Se", "4e", 0.1281, 0.6193, 0.5974], ["Se", "4e", 0.3178, 0.0911, 0.3468], ["Se", "4e", 0.4401, 0.702, 0.3782]], "starting_structure": "a measured one from the Crystallography Open Database"}, "defect_in_r²SCAN+rVV10": {"supercell_vectors_Å": [[0.0, 9.996, 0.0], [0.104, 0.0, 12.094], [12.967, 0.0, 0.006]], "the_16_nearest_atoms_from_the_guest_by_charge_Å": {"+2": [["Se", -0.03, 2.03, -1.07], ["Se", 1.65, 0.28, 1.75], ["Se", 1.67, -1.22, -1.49], ["Se", -1.84, -1.29, -1.34], ["Se", -1.97, 0.39, 1.69], ["As", -1.69, 0.8, -2.61], ["As", -3.66, -0.62, 0.28], ["As", 2.71, 0.74, -2.47], ["As", 0.39, -0.42, 3.75], ["As", -0.44, -4.06, 0.56], ["Se", 0.13, 3.86, 1.6], ["Se", -0.27, -0.15, -4.27], ["Se", -1.98, -3.22, 2.27], ["Se", 4.22, 1.45, -0.75], ["Se", 2.29, -3.26, 2.24], ["Se", -4.3, 1.45, -0.71]], "+1": [["Se", 1.72, -0.64, -1.52], ["Se", -0.28, 2.3, -0.84], ["Se", 1.36, 1.16, 1.72], ["Se", -2.21, -0.48, -1.35], ["As", -0.72, -3.04, 0.61], ["Se", -2.49, 1.36, 1.84], ["As", -1.84, 1.67, -2.56], ["As", 0.21, 0.25, 3.67], ["As", 2.39, 1.53, -2.53], ["Se", 2.15, -2.42, 2.33], ["As", -4.0, 0.3, 0.25], ["Se", -2.28, -2.38, 2.33], ["Se", -0.48, 0.61, -4.27], ["As", -0.68, -3.35, -2.82], ["Se", 3.88, 2.28, -0.79], ["As", 4.66, 0.24, 0.22]], "0": [["Se", -0.23, 2.25, -1.0], ["Se", 1.77, -0.73, -1.66], ["Se", 1.72, 1.09, 1.57], ["Se", -2.1, -0.61, -1.6], ["Se", -2.29, 1.17, 1.57], ["As", -0.52, -3.18, 0.44], ["As", 0.48, 0.21, 3.4], ["As", -1.71, 1.57, -2.73], ["As", -3.85, 0.11, -0.01], ["As", 2.48, 1.34, -2.64], ["Se", -2.08, -2.55, 2.18], ["Se", 2.33, -2.57, 2.17], ["Se", -0.33, 0.5, -4.44], ["As", -0.48, -3.47, -3.0], ["Se", 4.05, 2.16, -0.98], ["As", 4.74, 0.11, 0.03]], "-1": [["Se", 0.83, 2.17, -0.97], ["Se", -1.76, -1.63, -0.86], ["As", -1.05, 1.16, -2.05], ["Se", -1.9, 0.71, 1.64], ["Se", 1.75, 0.64, 1.87], ["Se", 1.98, -1.13, -1.37], ["As", -3.52, -0.63, 0.47], ["As", 2.68, 0.93, -2.36], ["As", 0.52, -0.18, 3.73], ["Se", -0.16, -0.07, -3.98], ["As", -0.66, -4.08, 0.65], ["Se", -0.05, 3.88, 1.82], ["Se", 2.0, -3.03, 2.3], ["Se", -4.18, 1.41, -0.66], ["Se", -2.16, -3.18, 2.37], ["Se", 4.3, 1.72, -0.72]], "-2": [["As", -0.48, -2.32, 0.51], ["Se", 1.76, -0.54, -1.68], ["Se", 1.77, 1.06, 1.54], ["Se", -0.27, 2.41, -0.91], ["Se", -2.01, -0.35, -1.69], ["Se", -2.18, 1.3, 1.55], ["As", 0.52, 0.29, 3.39], ["As", -1.67, 1.88, -2.74], ["As", -3.72, 0.21, -0.03], ["As", 2.47, 1.6, -2.58], ["Se", -2.28, -2.31, 2.26], ["Se", 2.58, -2.42, 2.4], ["As", -0.44, -3.14, -2.94], ["Se", -1.71, -3.85, -1.03], ["Se", -0.26, 0.75, -4.41], ["As", 4.72, 0.23, 0.04]]}}}, "notes": {"on all the methods": ["Charges from +3 to −3 were calculated, in a supercell of 60 atoms whose images lie 10.0 Å apart. There, at one mean-value k-point, away from Γ, VASP relaxed 150 defect structures with PBEsol, and then, with r²SCAN+rVV10, the best at each charge that the defect held. A relaxation stops, often at its first step in the second functional, once it is predicted to gain under 4 meV more in the first or 8 meV in the second (16 after its first step), and that gain is counted. One that runs out of steps may have up to 50 meV left. The size correction (after Kumagai and Oba) uses a static permittivity of 7.4 to 14.9 by axis. Of the structures in PBEsol, 60 began from random distortions on the reported site, at charges of +3, +2, +1, 0, −1, −2 and −3, and four of these came to no usable end. Where PBEsol left other forms near the best there, the lowest few were relaxed in r²SCAN+rVV10 too. Last, 16 in PBEsol began from the best structure of a nearby charge. That stage found no clearly lower state that is counted. Since the first supercell's size can decide between close structures, three more of them, at charges of 0, −1 and −2, were relaxed in r²SCAN+rVV10 in a larger one too. So were two that came of relaxing a winner's structure at a nearby charge in the first supercell, at charges of +1 and 0. For the charge −1 such a structure lies 0.10 eV (5% of HSE06's gap) below the earlier choice there, and 0.04 eV below it in the first supercell. It takes that one's place in both cells. A structure that was replaced didn't go on to the hybrids, in which it could be the lower. Each of two sites of As had its own search through the charges. The numbers here are for the site As1, on which the defect costs least in r²SCAN+rVV10, to within 0.05 eV, at a charge of 0.", "The levels on the other site are only for information, and are from r²SCAN+rVV10's energies in the first supercell, counted from HSE06's valence-band top. On As2 it costs 0.41 eV more in mid-gap, and has (+2/+1) at 0.20 eV; (+1/0) at 1.02 eV; (0/−1) at 1.09 eV; (−1/−2) at 1.75 eV; (−2/−3) at 1.80 eV, though that isn't settled. On As2 the levels aren't settled, since at a charge of +3, 0 and −3 a rearrangement reached the far half of the cell. Started from the same rearrangement, the perfect supercell gains nothing that matters in PBEsol, so the rearrangement is the defect's own, and reaches too far for this cell. So a lower state on another site may have been missed.", "Only the nearest neighbours are listed, so longer bonds may be left out.", "An element's sites are numbered in the order in which the structure lists them.", "Every value leaves out spin–orbit coupling, which in r²SCAN+rVV10 hardly changes the host's gap.", "The host was relaxed with its symmetry kept. On a coarser k-mesh that both codes took, VASP's gap with the supercell's PAW files differs from our DFT code's in HSE06 by −0.006 eV (−0.3%), and in DD-RSH-CAM by +0.011 eV (+0.5%).", "DD-RSH-CAM's share of exact exchange comes from the electronic permittivity in r²SCAN, and wasn't made self-consistent. Fitted to the screening in the random-phase approximation on r²SCAN's bands, its inverse range is 1.20 Å⁻¹.", "The search can still miss a lower structure. In 91 settled defects of a random sample, twelve further random starting structures at each charge that they held lowered the least energy at some Fermi level by over 0.1 eV in 11, in r²SCAN's first supercell. The median of those falls was 0.4 eV (17% of the gap), and the largest 1.9 eV. Counting unstable charges too, 27 of 424 states fell by over 0.1 eV. This record's values include no such further random structures.", "To scale any error here, 0.1 eV is 5% of this crystal's gap in HSE06. The tests and other runs of ours that the methods' notes cite mostly used earlier builds of the programs."], "on r²SCAN+rVV10": ["Aligned by the mean electrostatic potential, HSE06's valence-band top lies 0.25 eV below r²SCAN+rVV10's, and its conduction-band bottom 0.26 eV above r²SCAN+rVV10's, whose gap is 1.48 eV with the supercell's settings. Unless it is said below, a deep level stays put while those edges move, so its depth changes by that edge's shift.", "With r²SCAN+rVV10, VASP also relaxed the states that are stable or nearly so in a larger supercell, of 120 atoms whose images lie 15.7 Å apart, and corrected them likewise. That changed their energies by −0.11 eV at +3, +0.01 eV at +2, 0.00 eV at +1, −0.01 eV at 0, −0.01 eV at −1, +0.08 eV at −2 and +0.19 eV at −3. In that cell they and the perfect crystal were last relaxed with four k-points in place of one, which by itself changed their energies by up to 0.05 eV. The results include those changes, while the structures and the relaxation that follows a capture are the first cell's. Any other charge takes the change of the nearest one that was repeated, or of that one's earlier structure where the larger cell chose another. Counting from the valence-band top, and with the structures that the larger cell chose, the first cell alone gave (+2/+1) at 0.20 eV; (+1/0) at 0.63 eV; (0/−1) at 1.55 eV; (−1/−2) at 1.87 eV.", "At a charge of +2, with one unpaired electron and 75% of the atoms' spin on one Mo, it has 5 Se at 2.29 to 2.62 Å, where As had 3 Se at 2.39 to 2.45 Å, and lies 0.8 Å off the site. At a charge of +1, with two unpaired electrons and 81% of the atoms' spin on one Mo, it has 4 Se at 2.39 to 2.64 Å, where As had 3 Se at 2.39 to 2.45 Å, and lies 0.5 Å off the site. At a charge of 0, with three unpaired electrons and 89% of the atoms' spin on one Mo, it has 5 Se at 2.47 to 3.01 Å, where As had 3 Se at 2.39 to 2.45 Å, and lies 0.5 Å off the site. At a charge of −1, with two unpaired electrons and 83% of the atoms' spin on one Mo, it has 5 Se at 2.51 to 2.66 Å and 1 As at 2.58 Å, where As had 3 Se at 2.39 to 2.45 Å, and lies 0.7 Å off the site, and one Se atom has moved 1.2 Å off its site. At a charge of −2, with one unpaired electron and 78% of the atoms' spin on one Mo, it has 1 As at 2.42 Å and 4 Se at 2.49 to 2.65 Å, where As had 3 Se at 2.39 to 2.45 Å, and lies 0.6 Å off the site, and one As atom has moved 0.9 Å towards the defect's site.", "At a charge of −3 it or the atoms near it can rearrange, but the best such structure that was found misses being stable by 0.30 eV where it comes nearest: it has 2 As at 2.45 to 2.69 Å and 5 Se at 2.53 to 2.86 Å, where As had 3 Se at 2.39 to 2.45 Å, and lies 0.6 Å off the site, and one As atom has moved 1.1 Å towards the defect's site.", "At a charge of +1 the defect can capture an electron from the conduction-band bottom, which frees 1.37 eV. The atoms then move, by 5.3 amu^½ Å in mass-weighted distance, and give 0.33 eV to phonons, so the emission peaks at 1.04 eV. Of that relaxation, 0.03 eV is the correction for the cell's size, mostly for the ions' polarisation beyond it. The motion and its forces are only those within the cell. By the forces that set off that motion, the phonons' mean energy is 19 meV, and so the Huang–Rhys factor is 17. That makes the band 0.19 eV wide at half its height in the cold, and 0.31 eV at 300 K. The two states' parabolas cross 0.83 eV up, which is the classical barrier to capture without light. Any error in HSE06's gap passes into these energies. Stiff modes rule the phonons' mean energy, so the Huang–Rhys factor is a lower bound. This isn't the light of a transition within Mo's own d or f shells, which wasn't calculated. In our tests of an earlier version of this method in GaN, emission peaks were 0.15 to 0.9 eV too low, or 4 to 26% of its gap.", "Where Mo has a partly filled d or f shell, its levels are less sure, since r²SCAN misplaces such a shell. That near the valence-band top, and at so high a charge, (+2/+1) may not lie in the gap at all, given the error of the correction for the cell's size. That near the conduction-band bottom, and at so high a charge, (−1/−2) may not lie in the gap at all, given the error of the correction for the cell's size.", "At a charge of +3, where it isn't stable, the last carriers may be the band's own, which only so small a cell holds near the defect. The level (+2/+1) lies inside r²SCAN's own valence band, and would leave the gap if it moved with that edge to HSE06's. The level (−1/−2) lies inside r²SCAN's own conduction band, and would leave the gap if it moved with that edge to HSE06's.", "The chemical potentials rest on energies at 0 K in r²SCAN+rVV10, by our DFT code, of the elements, the host and any competing phases, each relaxed within its symmetry and searched for lower magnetic states in small cells. Those phases were picked from lists of known and predicted crystals by earlier calculations and learned potentials' estimates, so one may have been missed. Unmeasured cells that seem to be only the host with a little of the guest weren't counted."], "on HSE06": ["Our DFT code then relaxed the perfect cell and nine of the defect's structures in HSE06, on the same lattice but without dispersion forces. The perfect cell's atoms moved by up to 0.03 Å, which gained 0.11 eV, and the defect's structures were given the same moves beforehand. The valence-band top and the gap of 2.04 eV are HSE06's by our DFT code for the crystal's own cell, whose atoms were relaxed likewise, but on a k-mesh and with its symmetry kept. That widened the gap by 0.04 eV.", "At each structure's end our DFT code searched for a lower electronic state, with the net spin free. The atoms were held in that search, so it can miss a state that is lower only once they have moved. At a charge of −1 the state that counts is that search's, with two unpaired electrons, and lies 0.49 eV below the state with no net spin from which the search began, which is part of its gain on relaxing.", "With r²SCAN+rVV10, VASP also relaxed the states that are stable or nearly so in a larger supercell, of 120 atoms whose images lie 15.7 Å apart, and corrected them likewise. That changed their energies by −0.11 eV at +3, +0.01 eV at +2, 0.00 eV at +1, −0.01 eV at 0, −0.01 eV at −1, +0.08 eV at −2 and +0.19 eV at −3. In that cell they and the perfect crystal were last relaxed with four k-points in place of one, which by itself changed their energies by up to 0.05 eV. HSE06 wasn't run in that cell, and its energies at those charges are given the same changes. Any other charge takes the change of the nearest one that was repeated, or of that one's earlier structure where the larger cell chose another.", "As the Fermi level rises through the gap, the defect's charge goes from +2 to +1, then 0, then −1. (+2/+1) lies 0.10 eV above the valence-band top and 1.94 eV below the conduction-band bottom. (+1/0) lies 0.53 eV above the valence-band top and 1.51 eV below the conduction-band bottom. (0/−1) lies 1.65 eV above the valence-band top and 0.39 eV below the conduction-band bottom.", "Counting from the valence-band top, the study from r²SCAN+rVV10's energies, in HSE06's gap of 2.00 eV on r²SCAN's structure, has (+2/+1) at 0.18 eV; (+1/0) at 0.63 eV; (0/−1) at 1.55 eV; (−1/−2) at 1.95 eV.", "At a charge of +2, with one unpaired electron and 73% of the atoms' spin on one Mo, it has 5 Se at 2.27 to 2.58 Å, where As had 3 Se at 2.38 to 2.44 Å, and lies 0.8 Å off the site. At a charge of +1, with two unpaired electrons and 78% of the atoms' spin on one Mo, it has 4 Se at 2.37 to 2.62 Å, where As had 3 Se at 2.38 to 2.44 Å, and lies 0.5 Å off the site. At a charge of 0, with three unpaired electrons and 82% of the atoms' spin on one Mo, it has 5 Se at 2.46 to 3.00 Å, where As had 3 Se at 2.38 to 2.44 Å, and lies 0.5 Å off the site. At a charge of −1, with two unpaired electrons and 77% of the atoms' spin on one Mo, it has 5 Se at 2.48 to 2.87 Å and 1 As at 2.60 Å, where As had 3 Se at 2.38 to 2.44 Å, and lies 0.7 Å off the site, and 2 Se atoms have moved 0.8 to 1.0 Å off their sites.", "At a charge of −3 it can rearrange, but the best such structure that was found misses being stable by 0.69 eV where it comes nearest: it has 2 As at 2.43 to 2.70 Å and 5 Se at 2.54 to 2.82 Å, where As had 3 Se at 2.38 to 2.44 Å, and lies 0.6 Å off the site, and one As atom has moved 1.2 Å towards the defect's site.", "The defect's own relaxation in HSE06 gained 0.06 eV at +3, 0.04 eV at +2, 0.02 eV at +1, 0.03 eV at 0, 0.54 eV at −1, 0.02 eV at −2 and 0.05 eV at −3.", "At a charge of +1 the defect can capture an electron from the conduction-band bottom, which frees 1.51 eV. The atoms then move, by 5.2 amu^½ Å in mass-weighted distance, and give 0.39 eV to phonons, so the emission peaks at 1.12 eV. Of that relaxation, 0.04 eV is the correction for the cell's size, mostly for the ions' polarisation beyond it. The motion and its forces are only those within the cell. By the forces that set off that motion, the phonons' mean energy is 22 meV, and so the Huang–Rhys factor is 18. That makes the band 0.22 eV wide at half its height in the cold, and 0.35 eV at 300 K. The two states' parabolas cross 0.80 eV up, which is the classical barrier to capture without light. Any error in HSE06's gap passes into these energies. Stiff modes rule the phonons' mean energy, so the Huang–Rhys factor is a lower bound. This isn't the light of a transition within Mo's own d or f shells, which wasn't calculated. This hybrid's light, as it's calculated here, wasn't checked against measurement.", "Where Mo has a partly filled d or f shell, its levels are less sure, since its starting structures and spins come from semilocal functionals, and a hybrid too can misplace such a shell. That near the valence-band top, and at so high a charge, (+2/+1) may not lie in the gap at all, given the error of the correction for the cell's size."], "on DD-RSH-CAM": ["Our DFT code then relaxed the perfect cell and nine of the defect's structures in DD-RSH-CAM, on the same lattice but without dispersion forces. The perfect cell's atoms moved by up to 0.03 Å, which gained 0.12 eV, and the defect's structures were given the same moves beforehand. The valence-band top and the gap of 2.16 eV are DD-RSH-CAM's by our DFT code for the crystal's own cell, whose atoms were relaxed likewise, but on a k-mesh and with its symmetry kept. That widened the gap by 0.04 eV. DD-RSH-CAM's share of exact exchange falls from 100% at short range to 11% at long range, which is the inverse of the crystal's electronic permittivity, and is half way between at 0.4 Å.", "At each structure's end our DFT code searched for a lower electronic state, with the net spin free. The atoms were held in that search, so it can miss a state that is lower only once they have moved. At a charge of −1 the state that counts is that search's, with two unpaired electrons, and lies 0.66 eV below the state with no net spin from which the search began, which is part of its gain on relaxing.", "With r²SCAN+rVV10, VASP also relaxed the states that are stable or nearly so in a larger supercell, of 120 atoms whose images lie 15.7 Å apart, and corrected them likewise. That changed their energies by −0.11 eV at +3, +0.01 eV at +2, 0.00 eV at +1, −0.01 eV at 0, −0.01 eV at −1, +0.08 eV at −2 and +0.19 eV at −3. In that cell they and the perfect crystal were last relaxed with four k-points in place of one, which by itself changed their energies by up to 0.05 eV. DD-RSH-CAM wasn't run in that cell, and its energies at those charges are given the same changes. Any other charge takes the change of the nearest one that was repeated, or of that one's earlier structure where the larger cell chose another.", "As the Fermi level rises through the gap, the defect's charge goes from +2 to +1, then 0, then −1. (+2/+1) lies 0.04 eV above the valence-band top and 2.11 eV below the conduction-band bottom. (+1/0) lies 0.45 eV above the valence-band top and 1.71 eV below the conduction-band bottom. (0/−1) lies 1.86 eV above the valence-band top and 0.30 eV below the conduction-band bottom.", "Counting from the valence-band top, the study from r²SCAN+rVV10's energies, in HSE06's gap of 2.0 eV, has (+2/+1) at 0.18 eV; (+1/0) at 0.63 eV; (0/−1) at 1.55 eV; (−1/−2) at 1.95 eV. That puts (+2/+1) 1.81 eV, (+1/0) 1.37 eV, (0/−1) 0.45 eV and (−1/−2) 0.04 eV below HSE06's conduction-band bottom.", "At a charge of +2, with one unpaired electron and 73% of the atoms' spin on one Mo, it has 5 Se at 2.27 to 2.58 Å, where As had 3 Se at 2.38 to 2.44 Å, and lies 0.8 Å off the site. At a charge of +1, with two unpaired electrons and 78% of the atoms' spin on one Mo, it has 4 Se at 2.38 to 2.62 Å, where As had 3 Se at 2.38 to 2.44 Å, and lies 0.5 Å off the site. At a charge of 0, with three unpaired electrons and 84% of the atoms' spin on one Mo, it has 5 Se at 2.47 to 3.00 Å, where As had 3 Se at 2.38 to 2.44 Å, and lies 0.5 Å off the site. At a charge of −1, with two unpaired electrons and 79% of the atoms' spin on one Mo, it has 5 Se at 2.48 to 2.87 Å and 1 As at 2.61 Å, where As had 3 Se at 2.38 to 2.44 Å, and lies 0.7 Å off the site, and 2 Se atoms have moved 0.8 to 1.0 Å off their sites.", "At a charge of −3 it can rearrange, but the best such structure that was found misses being stable by 0.77 eV where it comes nearest: it has 2 As at 2.44 to 2.71 Å and 5 Se at 2.53 to 2.81 Å, where As had 3 Se at 2.38 to 2.44 Å, and lies 0.6 Å off the site, and one As atom has moved 1.2 Å towards the defect's site.", "The defect's own relaxation in DD-RSH-CAM gained 0.06 eV at +3, 0.04 eV at +2, 0.02 eV at +1, 0.03 eV at 0, 0.72 eV at −1, 0.02 eV at −2 and 0.05 eV at −3.", "At a charge of +1 the defect can capture an electron from the conduction-band bottom, which frees 1.71 eV. The atoms then move, by 5.3 amu^½ Å in mass-weighted distance, and give 0.40 eV to phonons, so the emission peaks at 1.31 eV. Of that relaxation, 0.04 eV is the correction for the cell's size, mostly for the ions' polarisation beyond it. The motion and its forces are only those within the cell. By the forces that set off that motion, the phonons' mean energy is 22 meV, and so the Huang–Rhys factor is 18. That makes the band 0.22 eV wide at half its height in the cold, and 0.35 eV at 300 K. The two states' parabolas cross 1.1 eV up, which is the classical barrier to capture without light. Any error in DD-RSH-CAM's gap passes into these energies. Stiff modes rule the phonons' mean energy, so the Huang–Rhys factor is a lower bound. This isn't the light of a transition within Mo's own d or f shells, which wasn't calculated. This hybrid's light, as it's calculated here, wasn't checked against measurement.", "Where Mo has a partly filled d or f shell, its levels are less sure, since its starting structures and spins come from semilocal functionals, and a hybrid too can misplace such a shell. That near the valence-band top, and at so high a charge, (+2/+1) may not lie in the gap at all, given the error of the correction for the cell's size."]}, "run_times": ["HSE06 single point, with a search for lower states, in our DFT code, 2 runs (60 atoms): 222 to 306 s each on 8 vCPUs (AMD EPYC).", "HSE06 relaxation, with a search for lower states, in our DFT code (60 atoms): 16 s on one H200.", "HSE06 band edges of the host in our DFT code (20 atoms): 18 s on 16 vCPUs (AMD EPYC).", "HSE06 relaxation of the host's own cell in our DFT code (20 atoms): 133 s on 8 vCPUs (Intel Xeon).", "HSE06 band edges of the host in our DFT code (20 atoms): 52 s on 8 vCPUs (AMD EPYC).", "HSE06 relaxation, with a search for lower states, in our DFT code, 9 runs (60 atoms): 768 to 3,966 s each on 8 vCPUs (AMD EPYC, Intel Xeon).", "DD-RSH-CAM single point, with a search for lower states, in our DFT code, 2 runs (60 atoms): 384 to 868 s each on 8 vCPUs (AMD EPYC, Intel Xeon).", "DD-RSH-CAM relaxation, with a search for lower states, in our DFT code, 10 runs (60 atoms): 313 to 2,642 s each on 8 vCPUs (AMD EPYC, Intel Xeon).", "DD-RSH-CAM band edges of the host in our DFT code (20 atoms): 24 s on 16 vCPUs (AMD EPYC).", "DD-RSH-CAM relaxation of the host's own cell in our DFT code (20 atoms): 84 s on 8 vCPUs (AMD EPYC).", "DD-RSH-CAM band edges of the host in our DFT code (20 atoms): 127 s on 8 vCPUs (Intel Xeon).", "HSE06 single point of a reference in our DFT code, 2 runs (1 to 2 atoms): 11 to 28 s each on 8 vCPUs (AMD EPYC).", "r²SCAN+rVV10 single point, with a search for lower states, in our DFT code, 6 runs (60 atoms): 83 to 291 s each on 8 vCPUs (AMD EPYC, Intel Xeon).", "r²SCAN+rVV10 single point of a reference in our DFT code, 2 runs (1 to 2 atoms): 4 to 7 s each on 8 vCPUs (AMD EPYC, Intel Xeon)."]}